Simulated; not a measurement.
{"material": "Hf0.5Zr0.5O2 with Fe on 12.5% of the cation sites and compensating vacancies on 3.12% of the O sites, stress-free", "wanted": "its permittivity, stiffness and piezoelectric constants", "series": ["Hf0.5Zr0.5O2 with 4 X on cation sites and 2 anion vacancies, in a cell of 32 formula units, stress-free: the element X changes", "Hf0.5Zr0.5O2 with 2n Fe on cation sites and n anion vacancies, in a cell of 32 formula units, stress-free: the number n changes", "Fluorite oxides with 4 Fe on cation sites and 2 anion vacancies, in a cell of 32 formula units, stress-free: the host changes"], "method": "Plane-wave PAW DFT in our DFT code, at 0 K, in a neutral periodic cell of 32 formula units, Hf14Zr14Fe4O62, with a smooth cutoff centred at 570 eV (510 in HSE06). Structures were searched with the learned potential PET-MAD, and relaxed on the forces of r²SCAN+rVV10. The cations are in one fixed quasi-random arrangement. Vacancies and guest anions are on the lowest sites that a search of each stress-free phase found. The search for the tetragonal phase leans against forms in which Hf and Zr lose their eighth bond, so such a form can lie lower. The cell's edges are relaxed and its angles held, but for the monoclinic one. The moments of Fe start high and parallel, and there is no Hubbard U. Values in r²SCAN, PBEsol, LDA and HSE06 are each relaxed again in that functional, on its own lattice. Gaps are between the last filled and the first empty level on four k-points that include Γ, after a search for lower electronic states. Optical permittivities and Born charges are by perturbation theory, on k-points that our DFT code refines. The ions' harmonic response, the stiffness and the Berry phases are by finite differences on the k-point (¼, ¼, ¼), and in HSE06 on those four points.", "definitions": "Permittivities are relative and at fixed strain, stiffnesses are at fixed field, and piezoelectric constants are the proper ones. All are those of one domain, with no part from moving walls, hopping defects or a change of phase. Axes 1, 2 and 3 are x, y and z, which lie along or near each cell's a, b and c. In the polar phase a is the long axis, and c points along the polarisation as counted from the fluorite structure. The tetragonal phase has a cell like the fluorite's, and its fourfold axis is that of its largest shift, which is usually a. d33f is along c, with the plane across it clamped. A mean is a third of the trace. The effective polar frequency is that at which one vibration with all the Born charges' strength would give the ions' part of the permittivity. The shifts are means along axis 3, for a field or a strain along it, and linearity is tested only there. Coordinations are Hoppe's effective ones.", "known_errors": ["Mean errors of r²SCAN+rVV10 against measurements at room temperature, with marks that were set beforehand: monoclinic and polar fluorites' static permittivity, 17% on 4 values (mark 25%); bulk yttria-stabilised zirconia's static permittivity, 21% on 4 values (mark 20%) and 44% on 1 change with doping, which misses; doped tetragonal and cubic films' static permittivity, 41% on 6 values (mark 25%), which misses; yttria-stabilised zirconia's optical permittivity, 9% on 1 value (mark 10%).", "For HfO2 and its alloys alone, the sizes were off by these amounts: static permittivity −31 to +145% (8 values).", "For ZrO2 and its alloys alone, the sizes were off by these amounts: static permittivity −11 to +27% (6 values); optical permittivity +9% (1 value).", "Laboratories differ by up to about half on these permittivities. Stiffnesses, piezoelectric constants, strained films and uncompensated vacancies weren't checked against measurements.", "Against denser k-meshes, in one or two doped cells, the semilocal permittivities, stiffnesses and e33 moved by 0.2% at most, and the shears' e by under 2%, but the one k-point splits tetragonal HfO2's two equal principal values by up to 6%.", "In 16 polar cells VASP, along our DFT code's patterns of shifts, differed on average by 2.9% in the ions' part of ε33, 3.7% in e33 and 0.6% in C33.", "In 3 doped hafnias, the standard deviation between two or three quasi-random arrangements was 0 to 2% in the monoclinic phase's mean static permittivity, 1 to 5% in the polar one's, 18 to 39% in the tetragonal one's and 7 to 43% in e33.", "In 5 doped zirconias, the standard deviation between two or three quasi-random arrangements was 0 to 1% in the monoclinic phase's mean static permittivity, 1 to 10% in the polar one's, 2 to 7% in the tetragonal one's and 3 to 32% in e33."], "doubts": ["Some of these results are doubtful; see the notes after them."], "phases": {"polar orthorhombic (Pca2₁)": {"mean_static_permittivity": {"r²SCAN+rVV10": 24.9, "r²SCAN": 25.4, "PBEsol": 27.2, "HSE06": 24.4}, "static_permittivity_11_22_33": {"r²SCAN+rVV10": [21.0, 24.8, 29.0], "r²SCAN": [21.1, 25.7, 29.5], "PBEsol": [22.4, 27.2, 32.1], "HSE06": [20.2, 24.6, 28.5]}, "mean_optical_permittivity": {"r²SCAN+rVV10": 5.03, "r²SCAN": 5.0, "PBEsol": 5.6, "HSE06": 4.58}, "e33_C_per_m2": {"r²SCAN+rVV10": -1.37, "r²SCAN": -1.42, "PBEsol": -1.4, "HSE06": -1.45}, "e31_C_per_m2": {"r²SCAN+rVV10": -1.67, "r²SCAN": -1.92, "PBEsol": -1.7, "HSE06": -1.95}, "e32_C_per_m2": {"r²SCAN+rVV10": -1.53, "r²SCAN": -1.6, "PBEsol": -1.67, "HSE06": -1.59}, "e15_C_per_m2": {"r²SCAN+rVV10": -0.18, "r²SCAN": -0.21, "PBEsol": -0.19, "HSE06": -0.22}, "e24_C_per_m2": {"r²SCAN+rVV10": 0.45, "r²SCAN": 0.44, "PBEsol": 0.47, "HSE06": 0.38}, "d33_pm_per_V": {"r²SCAN+rVV10": -2.1, "r²SCAN": -2.0, "PBEsol": -1.9, "HSE06": -2.2}, "d31_pm_per_V": {"r²SCAN+rVV10": -4.0, "r²SCAN": -5.1, "PBEsol": -4.2, "HSE06": -5.3}, "d32_pm_per_V": {"r²SCAN+rVV10": -2.4, "r²SCAN": -2.3, "PBEsol": -3.2, "HSE06": -2.1}, "d15_pm_per_V": {"r²SCAN+rVV10": -3.2, "r²SCAN": -4.1, "PBEsol": -4.1, "HSE06": -4.5}, "d24_pm_per_V": {"r²SCAN+rVV10": 5.7, "r²SCAN": 5.7, "PBEsol": 6.5, "HSE06": 4.6}, "d33f_pm_per_V": {"r²SCAN+rVV10": -3.8, "r²SCAN": -3.93, "PBEsol": -4.1, "HSE06": -3.92}, "C11_C22_C33_GPa": {"r²SCAN+rVV10": [309, 357, 356], "r²SCAN": [294, 354, 355], "PBEsol": [297, 338, 340], "HSE06": [292, 365, 364]}, "C23_C13_C12_GPa": {"r²SCAN+rVV10": [118, 85, 118], "r²SCAN": [118, 80, 113], "PBEsol": [116, 88, 116], "HSE06": [120, 76, 112]}, "C44_C55_C66_GPa": {"r²SCAN+rVV10": [75, 58, 90], "r²SCAN": [73, 53, 86], "PBEsol": [68, 50, 83], "HSE06": [74, 51, 85]}, "Hill_bulk_and_shear_moduli_GPa": {"r²SCAN+rVV10": [184, 87], "r²SCAN": [179, 84], "PBEsol": [179, 79], "HSE06": [180, 84]}, "gap_eV": {"r²SCAN+rVV10": 1.67, "r²SCAN": 1.71, "PBEsol": 0.61, "LDA": 0.29, "HSE06": 3.65}, "lattice_constants_A": {"r²SCAN+rVV10": [5.244, 5.02, 5.062], "r²SCAN": [5.265, 5.032, 5.078], "PBEsol": [5.239, 5.016, 5.057], "LDA": [5.188, 4.976, 5.013], "HSE06": [5.257, 5.028, 5.073]}, "no_value": {"LDA": "Its gap is under 0.3 eV, so no response was calculated."}, "what_explains_them_in_r²SCAN+rVV10": {"volume_per_cation_site_A3": 33.31, "density_g_per_cm3": 7.775, "by_element": {"Fe": {"coordination": 5.1, "bond_A": 2.002, "bader_charge_e": 1.87, "mean_born_charge_e": 3.65, "shift_against_O_pm_per_MV_per_cm": 1.24, "shift_against_O_pm_per_percent_of_strain": -0.85}, "Hf": {"coordination": 6.5, "bond_A": 2.12, "bader_charge_e": 2.72, "mean_born_charge_e": 5.24, "shift_against_O_pm_per_MV_per_cm": 1.04, "shift_against_O_pm_per_percent_of_strain": -0.67}, "Zr": {"coordination": 6.5, "bond_A": 2.133, "bader_charge_e": 2.68, "mean_born_charge_e": 5.32, "shift_against_O_pm_per_MV_per_cm": 0.95, "shift_against_O_pm_per_percent_of_strain": -1.27}, "O": {"coordination": 3.3, "bond_A": 2.111, "bader_charge_e": -1.34, "mean_born_charge_e": -2.62}}, "largest_shear_stress_that_the_held_shape_leaves_GPa": 1.3, "anions'_mean_polar_shift_A": 0.216, "moment_muB": 20.0, "vacancies'_and_guest_anions'_sites": [{"what": "anion vacancy", "bonded_sites": ["Fe", "Zr", "Zr"], "nearest_dopant_A": 2.1, "nearest_vacancy_A": 2.7}, {"what": "anion vacancy", "bonded_sites": ["Fe", "Zr", "Zr"], "nearest_dopant_A": 2.2, "nearest_vacancy_A": 2.7}], "effective_polar_frequency_per_cm": 290, "ions'_part_of_the_permittivity_33": {"linear": 24.0, "between fields of ±1 MV/cm": 24.0}, "with_the_ions_clamped": {"e33_C_per_m2": 0.5, "C33_GPa": 429}, "ions'_part_of_e33_C_per_m2": {"linear": -1.87, "between strains of ±0.5%": -1.87}}}, "tetragonal (P4₂/nmc)": {"mean_static_permittivity": {"r²SCAN+rVV10": 26.2, "r²SCAN": 27.5, "PBEsol": 28.4, "LDA": 26.9, "HSE06": 27.0}, "static_permittivity's_principal_values": {"r²SCAN+rVV10": [22.6, 27.4, 28.6], "r²SCAN": [23.4, 29.4, 29.8], "PBEsol": [24.5, 29.5, 31.4], "LDA": [23.2, 28.0, 29.4], "HSE06": [23.0, 28.7, 29.4]}, "mean_optical_permittivity": {"r²SCAN+rVV10": 5.06, "r²SCAN": 5.04, "PBEsol": 5.63, "LDA": 5.67, "HSE06": 4.62}, "Hill_bulk_and_shear_moduli_GPa": {"r²SCAN+rVV10": [217, 85]}, "gap_eV": {"r²SCAN+rVV10": 1.71, "r²SCAN": 1.74, "PBEsol": 0.72, "LDA": 0.44, "HSE06": 3.71}, "lattice_constants_A": {"r²SCAN+rVV10": [5.142, 5.054, 5.079], "r²SCAN": [5.159, 5.066, 5.09], "PBEsol": [5.135, 5.051, 5.073], "LDA": [5.088, 5.009, 5.032], "HSE06": [5.15, 5.06, 5.083]}, "share_of_Hf_and_Zr_with_eight_bonds_of_those_that_vacancies_allow": {"r²SCAN+rVV10": 0.38, "r²SCAN": 0.38, "PBEsol": 0.38, "LDA": 0.38, "HSE06": 0.38}, "what_explains_them_in_r²SCAN+rVV10": {"volume_per_cation_site_A3": 33.0, "density_g_per_cm3": 7.849, "by_element": {"Fe": {"coordination": 4.3, "bond_A": 1.94, "bader_charge_e": 1.84, "mean_born_charge_e": 3.52, "shift_against_O_pm_per_MV_per_cm": 0.94}, "Hf": {"coordination": 6.6, "bond_A": 2.126, "bader_charge_e": 2.73, "mean_born_charge_e": 5.26, "shift_against_O_pm_per_MV_per_cm": 0.87}, "Zr": {"coordination": 6.8, "bond_A": 2.153, "bader_charge_e": 2.69, "mean_born_charge_e": 5.35, "shift_against_O_pm_per_MV_per_cm": 0.92}, "O": {"coordination": 3.3, "bond_A": 2.116, "bader_charge_e": -1.34, "mean_born_charge_e": -2.62}}, "largest_shear_stress_that_the_held_shape_leaves_GPa": 0.6, "anions'_mean_tetragonal_shift_along_a_b_c_A": [0.27, 0.06, 0.04], "moment_muB": 20.0, "vacancies'_and_guest_anions'_sites": [{"what": "anion vacancy", "bonded_sites": ["Fe", "Fe", "Hf", "Zr"], "nearest_dopant_A": 2.1, "nearest_vacancy_A": 3.2}, {"what": "anion vacancy", "bonded_sites": ["Fe", "Hf", "Hf", "Zr"], "nearest_dopant_A": 2.1, "nearest_vacancy_A": 3.2}], "effective_polar_frequency_per_cm": 282, "ions'_part_of_the_permittivity_33": {"linear": 22.8, "between fields of ±1 MV/cm": 22.9}}}, "monoclinic (P2₁/c)": {"mean_static_permittivity": {"r²SCAN+rVV10": 18.9, "r²SCAN": 19.3, "PBEsol": 20.4, "LDA": 19.5, "HSE06": 18.3}, "static_permittivity's_principal_values": {"r²SCAN+rVV10": [16.1, 19.3, 21.2], "r²SCAN": [16.6, 19.7, 21.5], "PBEsol": [17.4, 20.8, 23.1], "LDA": [16.5, 19.8, 22.1], "HSE06": [16.1, 18.7, 20.1]}, "mean_optical_permittivity": {"r²SCAN+rVV10": 4.86, "r²SCAN": 4.84, "PBEsol": 5.41, "LDA": 5.45, "HSE06": 4.43}, "Hill_bulk_and_shear_moduli_GPa": {"r²SCAN+rVV10": [199, 87]}, "gap_eV": {"r²SCAN+rVV10": 1.78, "r²SCAN": 1.8, "PBEsol": 0.73, "LDA": 0.44, "HSE06": 3.76}, "lattice_constants_A": {"r²SCAN+rVV10": [5.289, 5.104, 5.161], "r²SCAN": [5.311, 5.122, 5.166], "PBEsol": [5.286, 5.103, 5.157], "LDA": [5.236, 5.058, 5.12], "HSE06": [5.306, 5.124, 5.154]}, "what_explains_them_in_r²SCAN+rVV10": {"angles_deg": [90.0, 90.0, 99.2], "volume_per_cation_site_A3": 34.38, "density_g_per_cm3": 7.533, "by_element": {"Fe": {"coordination": 5.1, "bond_A": 1.995, "bader_charge_e": 1.87, "mean_born_charge_e": 3.68, "shift_against_O_pm_per_MV_per_cm": 0.71}, "Hf": {"coordination": 6.6, "bond_A": 2.12, "bader_charge_e": 2.72, "mean_born_charge_e": 5.19, "shift_against_O_pm_per_MV_per_cm": 0.52}, "Zr": {"coordination": 6.5, "bond_A": 2.126, "bader_charge_e": 2.67, "mean_born_charge_e": 5.24, "shift_against_O_pm_per_MV_per_cm": 0.55}, "O": {"coordination": 3.3, "bond_A": 2.109, "bader_charge_e": -1.34, "mean_born_charge_e": -2.59}}, "largest_shear_stress_that_the_held_shape_leaves_GPa": 1.4, "moment_muB": 20.0, "vacancies'_and_guest_anions'_sites": [{"what": "anion vacancy", "bonded_sites": ["Fe", "Hf", "Zr"], "nearest_dopant_A": 2.1, "nearest_vacancy_A": 5.6}, {"what": "anion vacancy", "bonded_sites": ["Fe", "Zr", "Zr"], "nearest_dopant_A": 2.0, "nearest_vacancy_A": 5.6}], "effective_polar_frequency_per_cm": 341, "ions'_part_of_the_permittivity_33": {"linear": 14.4, "between fields of ±1 MV/cm": 14.4}}}}, "changes": {"from": "Hf0.5Zr0.5O2, stress-free", "the polar phase's mean static permittivity": {"r²SCAN+rVV10": 2.0, "r²SCAN": 1.8, "PBEsol": 3.0, "HSE06": 1.7, "methods_agree_on_the_sign": "yes"}, "the polar phase's e33, in C/m²": {"r²SCAN+rVV10": 0.15, "r²SCAN": -0.05, "PBEsol": 0.04, "HSE06": -0.1, "methods_agree_on_the_sign": "no"}, "the polar phase's d33 with its plane clamped, in pm/V": {"r²SCAN+rVV10": 0.08, "r²SCAN": -0.45, "PBEsol": -0.28, "HSE06": -0.6, "methods_agree_on_the_sign": "no"}, "the tetragonal phase's mean static permittivity": {"r²SCAN+rVV10": -34.0, "r²SCAN": -49.8, "PBEsol": -35.0, "LDA": -19.3, "HSE06": -35.9, "methods_agree_on_the_sign": "yes"}, "the monoclinic phase's mean static permittivity": {"r²SCAN+rVV10": 0.4, "r²SCAN": 0.5, "PBEsol": 1.0, "LDA": 1.0, "HSE06": 0.2, "methods_agree_on_the_sign": "too close to tell"}}, "r²SCAN+rVV10_structure_of_the_polar_phase": {"cell_A": [[10.488, 0.0, 0.0], [0.0, 10.04, 0.0], [0.0, 0.0, 10.124]], "fractional_positions": {"Fe": "0.9972 0.9909 0.9877; 0.7861 0.4998 0.7424; 0.4687 0.5045 0.4870; 0.4991 0.2835 0.2716", "Hf": "0.9819 0.9904 0.5027; 0.0207 0.7651 0.2485; 0.9899 0.4957 0.4986; 0.0120 0.2552 0.7550; 0.7369 0.7533 0.4976; 0.7403 0.2750 0.5278; 0.5127 0.7351 0.7327; 0.5196 0.7571 0.2442; 0.4767 0.4847 0.0102; 0.5080 0.2649 0.7492; 0.2784 0.9963 0.2443; 0.2369 0.7582 0.0017; 0.2353 0.7645 0.4996; 0.2293 0.2534 0.0032", "Zr": "0.0149 0.7590 0.7538; 0.9823 0.4901 0.0037; 0.0133 0.2525 0.2547; 0.7604 0.9874 0.7568; 0.7674 0.9777 0.2417; 0.7322 0.7382 0.9826; 0.7636 0.4871 0.2606; 0.7300 0.2706 0.0083; 0.4928 0.9809 0.9790; 0.4896 0.9945 0.5013; 0.2645 0.9911 0.7498; 0.2641 0.4919 0.7505; 0.2593 0.4922 0.2512; 0.2362 0.2588 0.5021", "O": "0.8615 0.8530 0.8728; 0.8834 0.8568 0.6252; 0.8732 0.8466 0.3756; 0.8988 0.8872 0.1214; 0.9326 0.5937 0.8277; 0.8214 0.5887 0.5662; 0.9375 0.5892 0.3180; 0.8147 0.5863 0.0780; 0.8591 0.3564 0.8764; 0.8977 0.3617 0.6272; 0.8634 0.3528 0.3825; 0.8825 0.3523 0.1304; 0.9216 0.0950 0.8403; 0.8207 0.0987 0.5887; 0.9158 0.0940 0.3317; 0.6079 0.8665 0.8579; 0.6359 0.8870 0.6169; 0.6226 0.9015 0.3661; 0.6430 0.8863 0.1066; 0.6804 0.6371 0.8129; 0.5698 0.6473 0.5587; 0.6852 0.6621 0.3177; 0.5643 0.6531 0.0698; 0.5921 0.3628 0.9027; 0.6579 0.3793 0.6687; 0.6154 0.3784 0.3967; 0.6219 0.3947 0.1418; 0.6632 0.1150 0.8893; 0.5796 0.1558 0.5829; 0.7012 0.1457 0.1660; 0.3650 0.8554 0.8733; 0.3853 0.8552 0.6217; 0.3715 0.8625 0.3705; 0.3952 0.8559 0.1191; 0.4322 0.5834 0.8282; 0.3218 0.5986 0.5749; 0.4331 0.5925 0.3139; 0.3108 0.5867 0.0721; 0.3538 0.3517 0.8774; 0.3904 0.3608 0.6247; 0.3598 0.3667 0.3797; 0.3795 0.3479 0.1319; 0.4325 0.0888 0.8127; 0.3220 0.0914 0.5691; 0.4516 0.1082 0.3214; 0.3352 0.0928 0.0652; 0.1155 0.8941 0.8801; 0.1336 0.8950 0.6263; 0.1178 0.9010 0.3773; 0.1528 0.8874 0.1328; 0.1836 0.6607 0.8235; 0.0719 0.6602 0.5740; 0.1826 0.6625 0.3259; 0.0647 0.6621 0.0719; 0.1095 0.3898 0.8762; 0.1381 0.3928 0.6250; 0.1133 0.3909 0.3754; 0.1303 0.3885 0.1254; 0.1789 0.1556 0.8244; 0.0689 0.1556 0.5751; 0.1865 0.1585 0.3173; 0.0603 0.1469 0.0745"}}, "notes_on_the_results": {"doubts": ["In every method the tetragonal cell has distorted with the cell's own period, and only 38% of the Hf and Zr that could have eight bonds keep them. That can halve its permittivity.", "In LDA the tetragonal phase's gap is under 0.6 eV, where a functional's error in the gap can weigh heavily on the responses.", "In LDA the monoclinic phase's gap is under 0.6 eV, where a functional's error in the gap can weigh heavily on the responses."]}, "run_times": ["one phase's search with PET-MAD, and its r²SCAN+rVV10 relaxations in our DFT code, 6 runs (94 atoms): 2,048 to 6,217 s each on 8 vCPUs (AMD EPYC).", "r²SCAN+rVV10 relaxations and responses to fields and strains, for 3 phases, in our DFT code (94 atoms): 474 s on one H200.", "the phases relaxed again in r²SCAN, in our DFT code, with steps from PET-MAD (94 atoms): 624 s on 8 vCPUs (AMD EPYC).", "r²SCAN relaxations and responses to fields and strains, for 3 phases, in our DFT code (94 atoms): 355 s on one H200.", "the phases relaxed again in PBEsol, in our DFT code, with steps from PET-MAD (94 atoms): 474 s on 8 vCPUs (AMD EPYC).", "PBEsol relaxations and responses to fields and strains, for 3 phases, in our DFT code (94 atoms): 215 s on one H200.", "the phases relaxed again in LDA, in our DFT code, with steps from PET-MAD (94 atoms): 446 s on 8 vCPUs (AMD EPYC).", "LDA relaxations and responses to fields and strains, for 3 phases, in our DFT code (94 atoms): 101 s on one H200.", "HSE06 relaxations and responses to fields and strains, for 3 phases, in our DFT code (94 atoms): 938 s on one H200."]}